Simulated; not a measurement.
{"formula": "Y5Pt2Au2", "space_group": "Cmce", "property": "orbital make-up of the electronic states", "method": {"name": "r²SCAN, with Löwdin's projections of the states", "program": "our DFT code", "known_error": "In our tests on 61 crystals, our DFT code and VASP agreed within 0.05 eV on a centre and 1 point on a share nine times in ten, but another choice of orbitals often changes a share by 10 to 60% of itself, and typically moves a centre by 0.1 eV, or by 0.3 for an early metal's d and 0.7 for a metal's p."}, "notes": ["Our DFT code projects the states on free atoms' orbitals, made orthogonal by Löwdin's method, and our own script averages over energy, so counts and shares are approximate.", "A shell's centre is the mean energy of the middle 80% of its filled states, over all its element's atoms, and its marks are the means around their 10% and 90% points. Its count includes its share of the bonds, so a formally empty shell has one too.", "Energies are from the Fermi level, and states are counted down to −12 eV, or −17 for Y 4d. A shell may have gaps between its marks, so its centre is a mean and needn't be a level. Weight in a distant band can pull a mark far out, and the centre too.", "Densities of states are of both spins, and are converged to about 5%, except beside narrow peaks and in dips. Those at the Fermi level are averaged over about 0.1 eV, so beside a steep edge they take in its tail.", "The rest of the states lies in shells that aren't named, such as most elements' outer s, or in no orbital, as between the atoms. Most metals' empty p shells aren't projected on, so their neighbours' counts and shares take in part of that weight.", "The d shell of Y is wide enough to take in part of the neighbours' states, so its weight in the filled states and at the Fermi level can be too high.", "These states are calculated without spin–orbit coupling, which would split Au 5d and Pt 5d."], "structure": {"cell": {"a": 15.389, "b": 7.453, "c": 7.602}, "sites": [["Y", "4a", 0, 0, 0], ["Y", "16g", 0.1344, 0.1721, 0.33], ["Pt", "8f", 0, 0.1295, 0.632], ["Au", "8d", 0.2059, 0, 0]], "relaxed_in": "r²SCAN", "starting_structure": "a calculated one from the Alexandria database"}, "values": {"filled_shells": {"Y 4d": {"electrons_per_atom": 2.0, "centre_eV": -2.43, "lower_mark_eV": -5.2, "upper_mark_eV": -0.2}, "Pt 5d": {"electrons_per_atom": 9.0, "centre_eV": -3.72, "lower_mark_eV": -4.6, "upper_mark_eV": -2.7}, "Au 5d": {"electrons_per_atom": 9.6, "centre_eV": -5.13, "lower_mark_eV": -5.4, "upper_mark_eV": -4.6}}, "states_at_the_fermi_level_per_eV_per_atom": 0.73, "mean_states_per_eV_per_atom_in_ranges_from_the_fermi_level": {"−1.5 to 0 eV": 0.51, "−0.3 to 0 eV": 0.78, "0 to 0.3 eV": 0.95, "0 to 1.5 eV": 0.91}, "shares_at_the_fermi_level_percent": {"Y 4d": 72, "Pt 5d": 3, "Au 5d": 2, "the rest": 23}, "states_at_the_fermi_level_per_eV_per_atom_of_its_element": {"Y 4d": 0.94, "Pt 5d": 0.11, "Au 5d": 0.066}}, "ground_state": {"method": "r²SCAN", "program": "our DFT code", "energy_above_hull_meV_per_atom": 32, "magnetic_order": "none"}, "notes_on_the_results": {"notes": ["Within 1.5 eV of the Fermi level the density of states, per eV and atom and averaged over about 0.1 eV, is highest (1.24) at +0.55 eV. Within 1.5 eV of the Fermi level it is lowest (0.32) at −1.20 eV."]}, "run_times": {"this_property": ["Our DFT code, r²SCAN single point with density of states (18 atoms, 180 k-points, 900-point k-mesh for the density of states): 62 s on 16 vCPUs (AMD EPYC)."]}}